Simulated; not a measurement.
{"series": "CO2* → CO* + O* on tetragonal WSi₂(112)", "what_changes": "the layer that covers the face", "about": "These values are gathered from the members' own records, and the series may have further members that aren't given here. A pair of members is compared in the methods that have both. The methods disagree on it if two put it in opposite orders, each by more than any stated margin, and it's otherwise too close to tell if one is within that margin. Signs are counted likewise. A percentage is null where the mean size is within the margin. Agreement between methods doesn't show that they're right.", "quantities": [{"quantity": "the top above the free molecule, in eV", "methods_and_checks": ["Plane-wave PAW DFT. rev-vdW-DF2 made the structures and vibrations, from starts that learned potentials proposed, and r²SCAN+rVV10, optB88-vdW and RPBE are single points on those structures. optB88-vdW is close kin to rev-vdW-DF2, so their agreement shows little. RPBE has no dispersion, so it binds large fragments too weakly, to the slab and to each other. A star marks what is adsorbed. Energies are electronic, with no zero-point energy unless they say so. PET-MAD ran with D3 dispersion. A covered cell keeps its whole layer, and no barrier to getting through that is counted. Against 15 barriers of small molecules on Ru, Rh, Ir and NiAl, derived from measurements (three are those of functionals that match molecular beams, one of them RPBE), the mean absolute error was 0.41 eV (46% of the mean size) in rev-vdW-DF2, 0.50 (55%) in r²SCAN+rVV10, 0.35 (39%) in optB88-vdW and 0.16 (18%) in RPBE. On average rev-vdW-DF2 put the 7 from the gas 0.56 eV (77%) too low, the 5 splittings on the surface 0.29 eV (31%) too low and the 3 recombinations 0.28 eV (22%) too high. In rev-vdW-DF2, 29 differences between them of over 0.2 eV (0.87 on average) were 58% off, and 86% had the right sign. So rev-vdW-DF2 missed our pass mark (0.2 eV and 25%, with differences under 50% off and 85% right in sign). RPBE met it. Trends between faces are barely tested. No measured case had a halogen, a precursor or a large ligand, or was on Mo or a silicide. That check is of clean faces. Among spectators only two values were checked, water's binding among O on Ru and CO's barrier to burning among O on Rh (with 0.44 of a layer, against the measured 0.5), and the mean absolute error was 0.18 eV (20% of the mean size) in rev-vdW-DF2, 0.33 (37%) in r²SCAN+rVV10, 0.18 (21%) in optB88-vdW and 0.27 (30%) in RPBE. These are too few for a pass."], "members": [{"member": "none", "rev-vdW-DF2": -0.29, "r²SCAN+rVV10": -0.4, "optB88-vdW": -0.37, "RPBE": 0.36}, {"member": "O*, 16 in the cell, or 12.9 a nm²", "note": "Its own record lists doubts. ", "rev-vdW-DF2": 0.5, "r²SCAN+rVV10": 0.09, "optB88-vdW": 0.32, "RPBE": 1.38}], "agreement": {"margin": 0.05, "all methods but RPBE": {"on_each_member's_sign": {"agree": 2, "disagree": 0}, "on_each_pair's_order": {"agree": 1, "disagree": 0}}, "all methods": {"on_each_member's_sign": {"agree": 1, "disagree": 1}, "on_each_pair's_order": {"agree": 1, "disagree": 0}}, "r²SCAN+rVV10 against rev-vdW-DF2": {"on_each_member's_sign": {"agree": 2, "disagree": 0}, "on_each_pair's_order": {"agree": 1, "disagree": 0}, "mean_difference": -0.26, "mean_absolute_difference_as_percent_of_the_mean_size": 65.8, "mean_absolute_difference_in_changes_between_members_as_percent_of_their_mean_size": 38.0}, "optB88-vdW against rev-vdW-DF2": {"on_each_member's_sign": {"agree": 2, "disagree": 0}, "on_each_pair's_order": {"agree": 1, "disagree": 0}, "mean_difference": -0.13, "mean_absolute_difference_as_percent_of_the_mean_size": 32.9, "mean_absolute_difference_in_changes_between_members_as_percent_of_their_mean_size": 12.7}, "RPBE against rev-vdW-DF2": {"on_each_member's_sign": {"agree": 1, "disagree": 1}, "on_each_pair's_order": {"agree": 1, "disagree": 0}, "mean_difference": 0.765, "mean_absolute_difference_as_percent_of_the_mean_size": 193.7, "mean_absolute_difference_in_changes_between_members_as_percent_of_their_mean_size": 29.1}}}]}